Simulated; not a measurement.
{"series": "On ZnF₂(110), a compound of Al hands one CH₃ to one Zn atom, and leaves with one of the surface's halogen atoms", "what_changes": "the ligands that stay", "about": "These values are gathered from the members' own records, and the series may have further members that aren't given here. A pair of members is compared in the methods that have both. The methods disagree on it if two put it in opposite orders, each by more than any stated margin, and it's otherwise too close to tell if one is within that margin. Signs are counted likewise. A percentage is null where the mean size is within the margin. Agreement between methods doesn't show that they're right.", "quantities": [{"quantity": "the largest rise on the whole way from the reactants to the products, any desorption included, in eV", "methods_and_checks": ["A model of a step in thermal atomic layer etching. Materials and reagents are varied systematically, so this pair needn't be a known or workable etch. A star marks what is bound to the surface. Each gas is the one written molecule, though some would condense or form dimers, as those of Al and Ga do strongly. Plane-wave PAW DFT on slabs in the DFT code, with no zero-point terms. A learned potential proposed the structures, r²SCAN+rVV10 converged them, and any other method is a single point on those. This sort missed our check against the temperatures at which chlorosilanes begin to exchange Cl for F on fluoride powders, which tests only an order. Over 14 cases, the path's highest point over the free reagent in r²SCAN+rVV10 put 16 of 22 like pairs (73%) in the measured order, where the mark was 75% and chance gives 50%. No other reagent or sort of surface was tested. Si(CH₃)₄, which doesn't react, lay above SiCl₄ on 5 of the 5 fluorides that have both values, where the mark was 5 of 6. No single step's measured barrier was found. RPBE has no dispersion term, so can put a state that dispersion binds, as it does a large adsorbed molecule, far too high. The methods' agreement is therefore also counted without it. A search with twice the effort and another seed led DFT to a highest saddle or a product over 0.1 eV lower in 8 of 28 repeated cases (by up to 1.19 eV), and to another sort of outcome in 3. On bare oxides alone, it found a lower one in 4 of 7. "], "members": [{"member": "Al(CH₃)₃", "note": "F* + Al(CH₃)₃ → CH₃* + AlF(CH₃)₂. Al goes to a bridging F that isn't bonded to that Zn atom. In r²SCAN+rVV10 it is the leaving molecule's desorption (with any later settling of the surface), after the exchange, from the most strongly bound state that a separate search found, into which no path was calculated. Along the path alone it's 1.94 eV. No saddle was found on its path. Its own record lists a doubt.", "r²SCAN+rVV10": 2.28, "HSE06-D3(BJ)": 2.13, "rev-vdW-DF2": 1.86, "RPBE": 0.98, "ωB97M-V": 2.18}, {"member": "AlCl(CH₃)₂", "note": "F* + AlCl(CH₃)₂ → CH₃* + AlFCl(CH₃). Al goes to a bridging F that isn't bonded to that Zn atom. The Al–F bond is already made at the path's start, and its forming may have a barrier. In r²SCAN+rVV10 this path's own products lie 2.5 eV above the saddle. In r²SCAN+rVV10 it is the leaving molecule's desorption (with any later settling of the surface), after the exchange, from the most strongly bound state that a separate search found, into which no path was calculated. Along the path alone it's 2.56 eV. It runs up to products 0.1 eV above their lowest form.", "r²SCAN+rVV10": 3.01, "HSE06-D3(BJ)": 2.74, "rev-vdW-DF2": 2.47, "RPBE": 1.26, "ωB97M-V": 2.91}], "agreement": {"margin": 0.03, "all methods but RPBE": {"on_each_member's_sign": {"agree": 2, "disagree": 0}, "on_each_pair's_order": {"agree": 1, "disagree": 0}}, "all methods": {"on_each_member's_sign": {"agree": 2, "disagree": 0}, "on_each_pair's_order": {"agree": 1, "disagree": 0}}, "HSE06-D3(BJ) against r²SCAN+rVV10": {"on_each_member's_sign": {"agree": 2, "disagree": 0}, "on_each_pair's_order": {"agree": 1, "disagree": 0}, "mean_difference": -0.21, "mean_absolute_difference_as_percent_of_the_mean_size": 7.9, "mean_absolute_difference_in_changes_between_members_as_percent_of_their_mean_size": 16.4}, "rev-vdW-DF2 against r²SCAN+rVV10": {"on_each_member's_sign": {"agree": 2, "disagree": 0}, "on_each_pair's_order": {"agree": 1, "disagree": 0}, "mean_difference": -0.48, "mean_absolute_difference_as_percent_of_the_mean_size": 18.1, "mean_absolute_difference_in_changes_between_members_as_percent_of_their_mean_size": 16.4}, "ωB97M-V against r²SCAN+rVV10": {"on_each_member's_sign": {"agree": 2, "disagree": 0}, "on_each_pair's_order": {"agree": 1, "disagree": 0}, "mean_difference": -0.1, "mean_absolute_difference_as_percent_of_the_mean_size": 3.8, "mean_absolute_difference_in_changes_between_members_as_percent_of_their_mean_size": 0.0}, "RPBE against r²SCAN+rVV10": {"on_each_member's_sign": {"agree": 2, "disagree": 0}, "on_each_pair's_order": {"agree": 1, "disagree": 0}, "mean_difference": -1.52, "mean_absolute_difference_as_percent_of_the_mean_size": 57.7, "mean_absolute_difference_in_changes_between_members_as_percent_of_their_mean_size": 61.6}}}, {"quantity": "the adsorption energy, in eV", "methods_and_checks": ["A model of a step in thermal atomic layer etching. Materials and reagents are varied systematically, so this pair needn't be a known or workable etch. A star marks what is bound to the surface. Each gas is the one written molecule, though some would condense or form dimers, as those of Al and Ga do strongly. Plane-wave PAW DFT on slabs in the DFT code, with no zero-point terms. A learned potential proposed the structures, r²SCAN+rVV10 converged them, and any other method is a single point on those. This sort missed our check against the temperatures at which chlorosilanes begin to exchange Cl for F on fluoride powders, which tests only an order. Over 14 cases, the path's highest point over the free reagent in r²SCAN+rVV10 put 16 of 22 like pairs (73%) in the measured order, where the mark was 75% and chance gives 50%. No other reagent or sort of surface was tested. Si(CH₃)₄, which doesn't react, lay above SiCl₄ on 5 of the 5 fluorides that have both values, where the mark was 5 of 6. No single step's measured barrier was found. RPBE has no dispersion term, so can put a state that dispersion binds, as it does a large adsorbed molecule, far too high. The methods' agreement is therefore also counted without it. A search with twice the effort and another seed led DFT to a highest saddle or a product over 0.1 eV lower in 8 of 28 repeated cases (by up to 1.19 eV), and to another sort of outcome in 3. On bare oxides alone, it found a lower one in 4 of 7. "], "members": [{"member": "Al(CH₃)₃", "note": "F* + Al(CH₃)₃ → CH₃* + AlF(CH₃)₂. The gas is bound as an adduct, by its Al to the surface's F. Its own record lists a doubt.", "r²SCAN+rVV10": -1.81, "HSE06-D3(BJ)": -1.57, "rev-vdW-DF2": -1.38, "RPBE": -0.08, "ωB97M-V": -1.68}, {"member": "AlCl(CH₃)₂", "note": "F* + AlCl(CH₃)₂ → CH₃* + AlFCl(CH₃). The gas is bound as an adduct, by its Al to the surface's F.", "r²SCAN+rVV10": -2.24, "HSE06-D3(BJ)": -2.0, "rev-vdW-DF2": -1.77, "RPBE": -0.4, "ωB97M-V": -2.13}], "agreement": {"margin": 0.03, "all methods but RPBE": {"on_each_member's_sign": {"agree": 2, "disagree": 0}, "on_each_pair's_order": {"agree": 1, "disagree": 0}}, "all methods": {"on_each_member's_sign": {"agree": 2, "disagree": 0}, "on_each_pair's_order": {"agree": 1, "disagree": 0}}, "HSE06-D3(BJ) against r²SCAN+rVV10": {"on_each_member's_sign": {"agree": 2, "disagree": 0}, "on_each_pair's_order": {"agree": 1, "disagree": 0}, "mean_difference": 0.24, "mean_absolute_difference_as_percent_of_the_mean_size": 11.9, "mean_absolute_difference_in_changes_between_members_as_percent_of_their_mean_size": 0.0}, "rev-vdW-DF2 against r²SCAN+rVV10": {"on_each_member's_sign": {"agree": 2, "disagree": 0}, "on_each_pair's_order": {"agree": 1, "disagree": 0}, "mean_difference": 0.45, "mean_absolute_difference_as_percent_of_the_mean_size": 22.2, "mean_absolute_difference_in_changes_between_members_as_percent_of_their_mean_size": 9.3}, "ωB97M-V against r²SCAN+rVV10": {"on_each_member's_sign": {"agree": 2, "disagree": 0}, "on_each_pair's_order": {"agree": 1, "disagree": 0}, "mean_difference": 0.12, "mean_absolute_difference_as_percent_of_the_mean_size": 5.9, "mean_absolute_difference_in_changes_between_members_as_percent_of_their_mean_size": 4.7}, "RPBE against r²SCAN+rVV10": {"on_each_member's_sign": {"agree": 2, "disagree": 0}, "on_each_pair's_order": {"agree": 1, "disagree": 0}, "mean_difference": 1.79, "mean_absolute_difference_as_percent_of_the_mean_size": 88.1, "mean_absolute_difference_in_changes_between_members_as_percent_of_their_mean_size": 25.6}}}, {"quantity": "the reaction energy, in eV", "methods_and_checks": ["A model of a step in thermal atomic layer etching. Materials and reagents are varied systematically, so this pair needn't be a known or workable etch. A star marks what is bound to the surface. Each gas is the one written molecule, though some would condense or form dimers, as those of Al and Ga do strongly. Plane-wave PAW DFT on slabs in the DFT code, with no zero-point terms. A learned potential proposed the structures, r²SCAN+rVV10 converged them, and any other method is a single point on those. This sort missed our check against the temperatures at which chlorosilanes begin to exchange Cl for F on fluoride powders, which tests only an order. Over 14 cases, the path's highest point over the free reagent in r²SCAN+rVV10 put 16 of 22 like pairs (73%) in the measured order, where the mark was 75% and chance gives 50%. No other reagent or sort of surface was tested. Si(CH₃)₄, which doesn't react, lay above SiCl₄ on 5 of the 5 fluorides that have both values, where the mark was 5 of 6. No single step's measured barrier was found. RPBE has no dispersion term, so can put a state that dispersion binds, as it does a large adsorbed molecule, far too high. The methods' agreement is therefore also counted without it. A search with twice the effort and another seed led DFT to a highest saddle or a product over 0.1 eV lower in 8 of 28 repeated cases (by up to 1.19 eV), and to another sort of outcome in 3. On bare oxides alone, it found a lower one in 4 of 7. "], "members": [{"member": "Al(CH₃)₃", "note": "F* + Al(CH₃)₃ → CH₃* + AlF(CH₃)₂. The surface after is in the lowest form that was found with the ligand on that atom, and not the path's own. In that form the metal atom has moved by 1.6 Å, and the value includes that. Its own record lists a doubt.", "r²SCAN+rVV10": 0.03, "rev-vdW-DF2": -0.37, "RPBE": -0.65, "HSE06-D3(BJ)": -0.12, "ωB97M-V": -0.01}, {"member": "AlCl(CH₃)₂", "note": "F* + AlCl(CH₃)₂ → CH₃* + AlFCl(CH₃). The surface after is in the lowest form that was found with the ligand on that atom, and not the path's own. In that form the metal atom has moved by 1.6 Å, and the value includes that.", "r²SCAN+rVV10": 0.18, "rev-vdW-DF2": -0.2, "RPBE": -0.49, "HSE06-D3(BJ)": 0.05, "ωB97M-V": 0.16}], "agreement": {"margin": 0.03, "all methods but RPBE": {"on_each_member's_sign": {"agree": 0, "disagree": 1, "too_close_to_tell": 1}, "on_each_pair's_order": {"agree": 1, "disagree": 0}}, "all methods": {"on_each_member's_sign": {"agree": 0, "disagree": 1, "too_close_to_tell": 1}, "on_each_pair's_order": {"agree": 1, "disagree": 0}}, "rev-vdW-DF2 against r²SCAN+rVV10": {"on_each_member's_sign": {"agree": 0, "disagree": 1, "too_close_to_tell": 1}, "on_each_pair's_order": {"agree": 1, "disagree": 0}, "mean_difference": -0.39, "mean_absolute_difference_as_percent_of_the_mean_size": 371.4, "mean_absolute_difference_in_changes_between_members_as_percent_of_their_mean_size": 13.3}, "HSE06-D3(BJ) against r²SCAN+rVV10": {"on_each_member's_sign": {"agree": 1, "disagree": 0, "too_close_to_tell": 1}, "on_each_pair's_order": {"agree": 1, "disagree": 0}, "mean_difference": -0.14, "mean_absolute_difference_as_percent_of_the_mean_size": 133.3, "mean_absolute_difference_in_changes_between_members_as_percent_of_their_mean_size": 13.3}, "ωB97M-V against r²SCAN+rVV10": {"on_each_member's_sign": {"agree": 1, "disagree": 0, "too_close_to_tell": 1}, "on_each_pair's_order": {"agree": 1, "disagree": 0}, "mean_difference": -0.03, "mean_absolute_difference_as_percent_of_the_mean_size": 28.6, "mean_absolute_difference_in_changes_between_members_as_percent_of_their_mean_size": 13.3}, "RPBE against r²SCAN+rVV10": {"on_each_member's_sign": {"agree": 0, "disagree": 1, "too_close_to_tell": 1}, "on_each_pair's_order": {"agree": 1, "disagree": 0}, "mean_difference": -0.675, "mean_absolute_difference_as_percent_of_the_mean_size": 642.9, "mean_absolute_difference_in_changes_between_members_as_percent_of_their_mean_size": 6.7}}}]}